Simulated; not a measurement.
{"material": "amorphous Ti₀.₇Si₀.₃O₂ on InAlAs₂", "family": "amorphous insulators on silicon, germanium and other cubic channels", "design": {"channel": "InAlAs2", "host": "Ti", "guest": "Si", "share": 0.3, "nitrogen": 0}, "what": "one cell of amorphous Ti₀.₇Si₀.₃O₂", "formula": "Ti25O72Si11", "method": "Quenched from the melt with the learned potential PET-MAD, which also gave the vibrations, and relaxed with its cell in r²SCAN (our DFT code). The gap with vibrations is from one snapshot, so its difference from the gap at rest is noisy. A gap is at Γ. It passes over one filled level for every 20 anions, and up to as many empty ones that are spread over fewer than ten atoms. The number of empty levels that are passed over is 4 in r²SCAN, 2 in HSE06, and in dielectric-dependent PBE0 2 at rest and 3 in the snapshot. So those four gaps may not all end on the same level. With 2 empty levels passed over in each, and the same filled ones, the gaps would be 3.72, 4.93, 6.26 and 5.85 eV. Our DFT code is version 0.2.0, and VASP is version 6.6.1, in our patched build r10. PET-MAD gives forces in two ways, as the gradient of its energy and by a quicker direct prediction, which needn't agree with it. This cell was quenched with the gradient, and the glasses in the method's own check against measurements with the direct forces. The optical permittivity is from r²SCAN in VASP.", "check_against_measurements": {"summary": "This method failed its check, against internal photoemission from one group on 12 channels and photoemission from seven groups on silicon. Between channels, a change in the insulator's conduction edge over the channel's valence edge was 0.68 eV off (root mean square), where 0.5 was allowed and predicting no change gives 0.70. A change of insulator was 0.69 eV off for electrons, against 0.64, and 0.87 for holes, against 0.92. Without silica, both were about twice as far off as predicting no change. Against internal photoemission, the conduction edges of insulators other than silica lay 0.5 eV too low on silicon, on average, and 0.5 eV too high on germanium. Barriers for holes were 0.7 eV too high on average, and Al₂O₃'s and HfO₂'s on silicon 0.9 to 2.3 eV too high. Nine of the alloy channels weren't compared, SiGe among them. The channel's gap, which the barrier for electrons subtracts, is unchecked, as are the density, the permittivity and the bonds.", "properties": {}}, "caveats": ["By our own rule, a cell is partly crystallised if its cations' strongest Bragg peak is over half a perfect crystal's. Glassy ones have 0.15 to 0.4 of it, and some lie between.", "The hybrid's gaps of these glasses can miss those of real films by about 2 eV either way. Silica's is 9.9 eV against a measured 8.9 (Afanas'ev and Stesmans, 2000)."], "quench_ps": 14.1, "partly_crystallised": false, "density_g_cm3": 2.527, "optical_permittivity_zz": 3.275, "gap_ev": {"r2scan": 3.821, "hse06": 4.934, "dielectric_dependent_pbe0": 6.257, "dielectric_dependent_pbe0_with_vibrations": 5.883}, "cations": {"Si": {"anions_around": 4.0, "median_bond_angstrom": 1.622}, "Ti": {"anions_around": 4.72, "median_bond_angstrom": 1.85}}, "largest_force_left_ev_angstrom": 0.02, "structure_from_learned_potential": {"lattice_angstrom": [[12.038, 0.0, 0.0], [0.0, 12.038, 0.0], [0.0, 0.0, 12.038]], "sites_fractional": [["O", 0.8811, 0.6095, 0.7059], ["O", 0.7907, 0.7712, 0.2905], ["Si", 0.118, 0.6674, 0.8883], ["O", 0.8114, 0.1973, 0.1696], ["O", 0.357, 0.8948, 0.3441], ["O", 0.4616, 0.3941, 0.5031], ["O", 0.4041, 0.8744, 0.7605], ["O", 0.402, 0.2028, 0.5952], ["O", 0.1466, 0.885, 0.481], ["Ti", 0.9708, 0.7264, 0.7258], ["O", 0.0644, 0.2657, 0.4899], ["Ti", 0.223, 0.6324, 0.6578], ["O", 0.8428, 0.27, 0.9492], ["O", 0.6021, 0.811, 0.9943], ["O", 0.4152, 0.7161, 0.1762], ["O", 0.4142, 0.2211, 0.9616], ["O", 0.1107, 0.6057, 0.7668], ["O", 0.2964, 0.7588, 0.613], ["Ti", 0.7793, 0.4354, 0.4517], ["O", 0.4974, 0.9445, 0.1507], ["O", 0.2368, 0.136, 0.7219], ["O", 0.6121, 0.3009, 0.8994], ["Ti", 0.6326, 0.6396, 0.9226], ["Ti", 0.1066, 0.3971, 0.533], ["Ti", 0.1114, 0.1619, 0.3799], ["Si", 0.5542, 0.4029, 0.8317], ["O", 0.641, 0.443, 0.3946], ["O", 0.806, 0.2124, 0.7391], ["Ti", 0.8011, 0.8967, 0.5377], ["O", 0.047, 0.2399, 0.2471], ["Ti", 0.5416, 0.1551, 0.913], ["Ti", 0.2, 0.5784, 0.3781], ["Ti", 0.3359, 0.3489, 0.9905], ["Si", 0.8888, 0.2783, 0.823], ["Si", 0.6285, 0.4915, 0.1565], ["O", 0.5158, 0.3605, 0.7102], ["O", 0.031, 0.7682, 0.8619], ["O", 0.6597, 0.3674, 0.1199], ["O", 0.4379, 0.4398, 0.8947], ["Si", 0.718, 0.881, 0.3019], ["O", 0.7673, 0.704, 0.8965], ["O", 0.0606, 0.4248, 0.1464], ["Ti", 0.3651, 0.5957, 0.8909], ["Si", 0.579, 0.767, 0.478], ["O", 0.5837, 0.1215, 0.7681], ["O", 0.643, 0.1271, 0.0291], ["O", 0.248, 0.6942, 0.9132], ["Si", 0.8805, 0.4791, 0.6739], ["Si", 0.4995, 0.298, 0.5919], ["O", 0.4908, 0.8324, 0.553], ["Ti", 0.5034, 0.501, 0.4034], ["O", 0.0158, 0.2321, 0.8097], ["O", 0.3413, 0.5289, 0.0418], ["Ti", 0.9011, 0.2134, 0.293], ["O", 0.5158, 0.9937, 0.9345], ["O", 0.2299, 0.2539, 0.3359], ["O", 0.2218, 0.1107, 0.4986], ["O", 0.733, 0.5494, 0.216], ["Ti", 0.1666, 0.3404, 0.2344], ["Ti", 0.6374, 0.9522, 0.0475], ["O", 0.8449, 0.3198, 0.3841], ["O", 0.542, 0.6408, 0.4552], ["O", 0.6162, 0.2337, 0.566], ["O", 0.9574, 0.1072, 0.3756], ["O", 0.6317, 0.8514, 0.7756], ["O", 0.7003, 0.7828, 0.5313], ["Ti", 0.0766, 0.5655, 0.1319], ["Ti", 0.1604, 0.2598, 0.776], ["O", 0.7512, 0.016, 0.6169], ["O", 0.2091, 0.5441, 0.5357], ["O", 0.3539, 0.5527, 0.3499], ["O", 0.2793, 0.3403, 0.1314], ["O", 0.3434, 0.9823, 0.5848], ["Ti", 0.2465, 0.9718, 0.4173], ["O", 0.7621, 0.9493, 0.9479], ["Si", 0.0588, 0.7856, 0.488], ["Si", 0.3027, 0.114, 0.6076], ["O", 0.2085, 0.5987, 0.213], ["Ti", 0.5127, 0.8577, 0.8646], ["O", 0.2224, 0.3284, 0.8975], ["Ti", 0.3676, 0.5781, 0.1842], ["O", 0.8673, 0.8405, 0.7186], ["O", 0.9338, 0.8326, 0.4907], ["O", 0.7716, 0.4421, 0.6036], ["O", 0.3274, 0.5698, 0.747], ["Ti", 0.7677, 0.8456, 0.8419], ["O", 0.4837, 0.6889, 0.8791], ["O", 0.9831, 0.4587, 0.587], ["Ti", 0.6919, 0.1456, 0.6684], ["O", 0.1326, 0.4464, 0.3654], ["O", 0.6299, 0.5156, 0.8318], ["O", 0.9616, 0.6337, 0.1973], ["O", 0.7075, 0.9406, 0.1846], ["O", 0.0972, 0.6917, 0.3994], ["O", 0.175, 0.3542, 0.6645], ["O", 0.7589, 0.9564, 0.4034], ["Si", 0.3837, 0.8592, 0.6302], ["O", 0.0709, 0.5906, 0.985], ["O", 0.1678, 0.0314, 0.3118], ["Ti", 0.4574, 0.8482, 0.2453], ["O", 0.8926, 0.4083, 0.7863], ["O", 0.8517, 0.562, 0.4124], ["O", 0.5111, 0.4997, 0.2291], ["Ti", 0.8392, 0.631, 0.2803], ["O", 0.6054, 0.5711, 0.0499], ["O", 0.0762, 0.7308, 0.6119], ["Ti", 0.7355, 0.2509, 0.0544], ["O", 0.5889, 0.8304, 0.3481]]}, "structure_after_r2scan": {"lattice_angstrom": [[12.128, 0.004, 0.309], [0.004, 11.942, -0.248], [0.309, -0.248, 12.072]], "sites_fractional": [["O", 0.879, 0.6123, 0.7153], ["O", 0.7897, 0.7768, 0.28], ["Si", 0.1168, 0.6519, 0.8997], ["O", 0.8209, 0.1814, 0.171], ["O", 0.3523, 0.88, 0.3548], ["O", 0.4714, 0.3794, 0.4843], ["O", 0.4061, 0.8764, 0.7607], ["O", 0.4063, 0.2009, 0.5913], ["O", 0.136, 0.8956, 0.503], ["Ti", 0.9693, 0.726, 0.752], ["O", 0.0716, 0.2631, 0.4938], ["Ti", 0.2245, 0.6364, 0.6617], ["O", 0.8377, 0.2634, 0.943], ["O", 0.6045, 0.819, 0.987], ["O", 0.4198, 0.7074, 0.1787], ["O", 0.4104, 0.2274, 0.9596], ["O", 0.114, 0.6013, 0.7717], ["O", 0.2938, 0.7641, 0.6123], ["Ti", 0.787, 0.4456, 0.4441], ["O", 0.4843, 0.9437, 0.1551], ["O", 0.2345, 0.1431, 0.7202], ["O", 0.6014, 0.3075, 0.8808], ["Ti", 0.6282, 0.6389, 0.9206], ["Ti", 0.1106, 0.3976, 0.539], ["Ti", 0.1151, 0.1581, 0.3778], ["Si", 0.5475, 0.4078, 0.8149], ["O", 0.6528, 0.452, 0.3866], ["O", 0.8026, 0.2088, 0.7316], ["Ti", 0.7968, 0.8966, 0.5186], ["O", 0.053, 0.2307, 0.2472], ["Ti", 0.5417, 0.165, 0.9118], ["Ti", 0.2063, 0.5762, 0.3848], ["Ti", 0.3298, 0.3564, 0.9856], ["Si", 0.8814, 0.2778, 0.8149], ["Si", 0.6369, 0.4911, 0.1486], ["O", 0.519, 0.3677, 0.691], ["O", 0.0242, 0.7487, 0.8932], ["O", 0.674, 0.3641, 0.1179], ["O", 0.4272, 0.441, 0.8777], ["Si", 0.7106, 0.8836, 0.2947], ["O", 0.7635, 0.6978, 0.9043], ["O", 0.0502, 0.4277, 0.1732], ["Ti", 0.3642, 0.5999, 0.8879], ["Si", 0.5764, 0.7657, 0.4715], ["O", 0.5817, 0.1165, 0.7652], ["O", 0.6339, 0.1386, 0.0322], ["O", 0.2431, 0.6907, 0.9217], ["Si", 0.8753, 0.4826, 0.674], ["Si", 0.5056, 0.2923, 0.5784], ["O", 0.492, 0.8364, 0.5523], ["Ti", 0.5099, 0.4949, 0.3947], ["O", 0.0099, 0.2377, 0.7996], ["O", 0.346, 0.5288, 0.0391], ["Ti", 0.9072, 0.2059, 0.2934], ["O", 0.5132, 1.0, 0.9372], ["O", 0.2325, 0.2489, 0.3277], ["O", 0.2299, 0.1135, 0.4956], ["O", 0.7398, 0.5568, 0.1993], ["Ti", 0.166, 0.3406, 0.2397], ["Ti", 0.6256, 0.9638, 0.0497], ["O", 0.8537, 0.3232, 0.3797], ["O", 0.5357, 0.6395, 0.4497], ["O", 0.6208, 0.2217, 0.5579], ["O", 0.9585, 0.1066, 0.3802], ["O", 0.6358, 0.8527, 0.7753], ["O", 0.6983, 0.7802, 0.5163], ["Ti", 0.0839, 0.5615, 0.1378], ["Ti", 0.1559, 0.2671, 0.7763], ["O", 0.7539, 0.0063, 0.6163], ["O", 0.2134, 0.5426, 0.5403], ["O", 0.3571, 0.5445, 0.3488], ["O", 0.2762, 0.3531, 0.132], ["O", 0.3404, 0.9831, 0.5885], ["Ti", 0.2416, 0.9657, 0.4257], ["O", 0.7563, 0.9636, 0.9586], ["Si", 0.0581, 0.7871, 0.5063], ["Si", 0.3038, 0.1169, 0.605], ["O", 0.2128, 0.5912, 0.22], ["Ti", 0.5122, 0.8623, 0.8619], ["O", 0.2152, 0.332, 0.9016], ["Ti", 0.3712, 0.569, 0.1848], ["O", 0.8754, 0.8433, 0.758], ["O", 0.9318, 0.8266, 0.4963], ["O", 0.7731, 0.4533, 0.5962], ["O", 0.3332, 0.5824, 0.7417], ["Ti", 0.7574, 0.8455, 0.8614], ["O", 0.4801, 0.6959, 0.8863], ["O", 0.984, 0.4606, 0.59], ["Ti", 0.6901, 0.1403, 0.6637], ["O", 0.1366, 0.4433, 0.375], ["O", 0.6216, 0.5216, 0.8177], ["O", 0.9726, 0.6517, 0.1893], ["O", 0.6934, 0.9445, 0.1832], ["O", 0.1085, 0.6943, 0.415], ["O", 0.1772, 0.3612, 0.6684], ["O", 0.753, 0.9629, 0.3944], ["Si", 0.3827, 0.8623, 0.6317], ["O", 0.0862, 0.5585, 0.9874], ["O", 0.1682, 0.0191, 0.3187], ["Ti", 0.4545, 0.8436, 0.248], ["O", 0.8764, 0.4081, 0.7823], ["O", 0.8587, 0.5695, 0.3966], ["O", 0.5193, 0.4944, 0.2259], ["Ti", 0.8443, 0.6371, 0.2672], ["O", 0.6041, 0.5608, 0.0425], ["O", 0.0711, 0.7364, 0.6292], ["Ti", 0.7471, 0.2391, 0.0634], ["O", 0.5853, 0.8286, 0.344]]}, "run_times": ["r²SCAN and HSE06 on the channel's crystal in our DFT code (8 atoms): 322 s on 16 vCPUs (Intel Xeon).", "melt and quench of the insulator on the channel with PET-MAD, 10 runs (250 atoms): 665 to 2,977 s each on 16 vCPUs (AMD EPYC, Intel Xeon).", "r²SCAN relaxation of the stack in our DFT code, 10 runs (250 atoms): 241 to 758 s each on 16 vCPUs (AMD EPYC, Intel Xeon).", "melt, quench and vibrations of the glass with PET-MAD, on its energy's gradient, 6 runs (108 atoms): 2,874 to 3,163 s each on 4 vCPUs (Intel Xeon).", "r²SCAN relaxation of the glass in our DFT code, 6 runs (108 atoms): 190 to 304 s each on 16 vCPUs (AMD EPYC).", "levels of the glass in our DFT code, once with HSE06 and twice with dielectric-dependent PBE0, 6 runs (108 atoms): 334 to 1,108 s each on 16 vCPUs (AMD EPYC, Intel Xeon)."]}